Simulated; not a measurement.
{"material": "amorphous SiO₂/largely crystalline HfO₂ with an oxide layer of 75% Nb and 25% Al", "family": "dipole layers between amorphous silica and largely crystalline hafnia", "design": {"dopant": "Nb", "codopant": "Al", "share": 25}, "added_cations_1e14_per_cm2": {"Al": 1.81, "Nb": 5.44}, "method": "Learned potentials made this structure. NEP89 quenched the two films, and PET-MAD relaxed them, and then, with every mass set to 25 u, melted the middle of the stack at 5000 K, held it at 3200 K for 4.5 ps, cooled it to 1400 K in 9 ps and then to 100 K, and relaxed it. r²SCAN at 500 eV (PAW, Γ point, dipole correction) then relaxed it for up to 12 steps, towards 0.12 eV/Å. Atoms tagged 0 stayed where the potentials put them, and those tagged 2 moved as one body. The undoped stacks' and crystalline oxides' values were calculated beforehand in the DFT code, with the same PAW files. A threshold shift is the vacuum step of a blank, which is the same stack with a layer of HfO₂, less this stack's.", "check_against_measurements": "This method missed its check: for six elements, differences between mean shifts were 0.32 V off, where 0.25 was allowed and predicting no change gives 0.44. That supports a large change's direction, and not its size. The other quantities are unchecked. Measured with Al alone, in other stacks: +40 mV for each 10¹⁴/cm² (Suarez-Segovia et al., IEEE Electron Device Letters), and +0.12 V for 0.56 nm of its oxide (Zheng et al., IEEE Transactions on Electron Devices, 2022). No measured shift was compared for Nb.", "limits": "There is no silicon channel, gate metal or fixed charge, and the layer was put at the interface by hand. The potentials have no explicit long-range electrostatics. PET-MAD's energies favour large dipoles more than r²SCAN's do, so it probably exaggerates differences between layers. The slab's free faces can set its gap. The melt's height is fixed by an assumed volume for each oxide, which the added thickness mostly repeats.", "note": "This is one small glass. Its step scatters from glass to glass by 0.6 to 1.2 V, depending on the layer, so only the mean of many is a prediction. A state's shares are as the DFT code divides it among the atoms, and another division would give other shares.", "zero_of_the_shifts": "The blank only adds HfO₂ to HfO₂, which should shift nothing, yet its vacuum step lies 0.26 ± 0.05 V from that of the stack with no layer, for an unknown cause. So the zero of these shifts is unsure by about that much, and those from the blank were mostly more negative than the measured ones. This layer's mean shift is negative from the blank and positive from the stack with no layer, so the calculation doesn't show which way it moves a threshold.", "threshold_shift_of_all_cells_V": {"mean": -0.023, "standard_error": 0.067, "cells": 127, "mean_from_the_stack_with_no_layer": 0.238}, "r2SCAN": {"vacuum_step_hafnia_less_silica_eV": -1.607, "slab_gap_eV": 3.518, "highest_filled_state_shares": {"O": 0.95, "Si": 0.0, "Hf": 0.04, "Nb": 0.0, "Al": 0.0}, "lowest_empty_state_shares": {"O": 0.32, "Si": 0.0, "Hf": 0.06, "Nb": 0.61, "Al": 0.0}, "threshold_shift_V": -0.037, "largest_force_left_eV_per_angstrom": 0.115, "dopants": {"Al": {"effective_coordination_number": 4.31, "oxygen_bond_angstrom": 1.791, "share_of_its_oxygens_on_Si": 0.29, "share_of_its_oxygens_on_Hf": 0.29}, "Nb": {"effective_coordination_number": 4.98, "oxygen_bond_angstrom": 1.927, "share_of_its_oxygens_on_Si": 0.0, "share_of_its_oxygens_on_Hf": 0.68}}, "Si_O_Si_bridges": 47, "oxygens_on_one_Si": 2, "O_O_bonds": 0}, "structure_from_the_learned_potentials": {"cell_angstrom": [10.5, 10.5, 29.0], "elements": "O Si Si O O Si Si O O Si O O Si O O O O O Si O O O O O O O O O Si O O Si O O O Si Si O O O Si O O O Si O O Si O O Si Si Si O Si O O O O Si O O Si Si Si O Si Si O O O O O O Hf O Hf Hf O O O O Hf Hf O Hf O O O O O O Hf Hf O O Hf Hf O O Hf O O Hf Hf O O O O Hf Hf O O Hf O O Hf O O O O O Hf O O Hf O Hf O Hf O O O O Hf O O O Hf O O O O Hf O O O O O Nb Al O O O O Nb O O O O O Nb Al Nb O Nb O O Nb O", "tags": "01110100000101101000111101010101000000001111011110100011100101011101100111221122212122111222121122112212222111121121112212121211122222121122112111111111111111111111111111", "positions_angstrom": [[0.079, 10.281, 7.423], [7.35, 2.377, 11.597], [6.859, 5.877, 10.183], [1.116, 3.549, 9.561], [1.404, 2.57, 7.219], [6.496, 3.269, 8.845], [5.028, 10.358, 6.788], [2.867, 2.865, 5.109], [10.083, 4.404, 7.443], [9.795, 4.608, 5.832], [2.537, 8.238, 8.192], [7.555, 2.79, 10.016], [1.362, 2.436, 5.598], [8.801, 8.39, 11.322], [4.164, 0.37, 10.585], [9.0, 10.304, 5.264], [7.167, 7.282, 9.475], [5.268, 10.115, 8.367], [1.043, 3.939, 8.019], [8.203, 4.44, 5.48], [8.583, 9.223, 8.876], [5.61, 6.153, 11.223], [0.557, 2.208, 11.714], [0.558, 8.835, 9.887], [4.459, 1.349, 6.484], [0.075, 10.157, 12.016], [0.972, 0.906, 5.208], [4.373, 8.236, 10.113], [0.024, 10.211, 5.786], [1.341, 4.718, 11.852], [4.045, 9.175, 6.254], [4.502, 1.963, 10.71], [6.815, 3.069, 7.263], [0.403, 8.743, 5.264], [2.076, 5.134, 7.624], [9.358, 0.05, 8.476], [3.682, 5.298, 7.846], [0.218, 3.483, 5.071], [10.279, 6.094, 5.382], [7.656, 1.917, 5.145], [4.22, 6.698, 10.598], [0.64, 7.44, 12.136], [8.016, 5.38, 11.131], [3.135, 2.757, 11.134], [0.621, 7.326, 6.005], [3.871, 5.621, 9.423], [7.631, 3.429, 12.855], [5.05, 9.689, 9.909], [6.54, 9.602, 10.576], [2.228, 7.192, 5.794], [10.409, 8.678, 11.385], [4.264, 2.882, 5.955], [7.805, 0.562, 6.009], [8.265, 0.832, 7.554], [10.012, 1.028, 11.344], [5.094, 2.554, 9.303], [6.442, 4.879, 8.994], [6.435, 10.212, 6.005], [4.238, 3.925, 7.213], [1.526, 6.273, 11.423], [4.31, 6.599, 7.093], [1.233, 6.42, 9.823], [3.308, 7.849, 6.803], [1.583, 3.293, 11.081], [1.138, 7.731, 8.855], [9.892, 0.902, 9.728], [7.058, 3.302, 5.692], [7.756, 8.636, 10.104], [3.074, 6.643, 11.717], [5.545, 3.432, 5.076], [0.199, 7.421, 7.589], [6.945, 8.442, 17.898], [9.767, 7.315, 20.285], [4.383, 3.943, 20.24], [4.233, 3.781, 22.403], [0.351, 3.784, 23.878], [5.946, 8.949, 19.747], [3.438, 7.177, 18.185], [5.648, 5.536, 21.92], [3.118, 5.531, 22.115], [2.793, 0.28, 23.926], [8.452, 2.653, 15.476], [6.896, 2.03, 23.504], [0.788, 5.703, 19.792], [8.37, 5.531, 22.116], [6.897, 9.029, 23.504], [1.954, 7.87, 16.925], [1.818, 7.52, 19.641], [7.473, 2.179, 18.193], [8.042, 7.279, 23.927], [5.602, 3.784, 23.876], [5.646, 2.034, 21.918], [0.597, 1.974, 19.735], [1.648, 9.028, 23.505], [9.93, 8.336, 15.161], [2.242, 2.163, 18.414], [1.647, 5.53, 23.506], [4.234, 7.281, 22.405], [7.007, 0.104, 19.824], [9.931, 2.397, 18.134], [1.647, 2.03, 23.504], [0.351, 0.284, 23.877], [4.506, 0.357, 20.238], [9.484, 3.781, 22.404], [9.483, 7.282, 22.404], [0.351, 7.285, 23.88], [0.396, 2.035, 21.92], [7.021, 3.736, 20.156], [9.875, 0.324, 20.279], [8.514, 7.222, 18.544], [5.894, 5.514, 19.887], [3.12, 9.03, 22.116], [4.425, 9.102, 18.243], [5.785, 9.191, 16.252], [8.043, 0.28, 23.926], [1.723, 3.841, 20.014], [6.202, 5.749, 16.53], [9.756, 3.672, 20.353], [2.792, 7.278, 23.928], [3.119, 2.033, 22.114], [7.119, 7.254, 20.099], [8.369, 9.031, 22.116], [3.459, 0.48, 18.48], [2.793, 3.78, 23.929], [4.886, 7.254, 16.46], [9.483, 0.282, 22.402], [1.79, 0.044, 19.565], [6.134, 1.864, 19.815], [9.05, 6.244, 13.422], [4.232, 0.282, 22.403], [5.601, 0.285, 23.876], [0.398, 5.535, 21.921], [8.369, 2.032, 22.114], [5.6, 7.284, 23.879], [0.44, 9.085, 19.837], [0.398, 9.034, 21.92], [7.263, 5.448, 18.309], [10.026, 8.604, 18.033], [6.898, 5.53, 23.505], [5.648, 9.034, 21.921], [2.222, 10.399, 16.854], [4.515, 7.205, 20.119], [8.043, 3.78, 23.928], [8.577, 3.828, 18.797], [5.764, 2.049, 11.74], [4.593, 0.525, 16.557], [3.437, 3.728, 16.632], [1.49, 9.616, 14.596], [4.747, 5.433, 18.169], [4.653, 2.443, 16.029], [7.036, 3.407, 14.686], [6.126, 3.78, 16.351], [8.199, 6.522, 16.442], [7.274, 0.142, 16.321], [2.253, 5.467, 18.291], [8.594, 1.337, 16.772], [4.738, 2.23, 18.315], [3.206, 1.797, 14.748], [4.455, 9.395, 14.656], [9.812, 5.52, 18.442], [10.108, 0.272, 16.513], [8.471, 7.336, 14.784], [7.82, 5.187, 12.829], [3.217, 3.822, 18.648], [8.496, 1.265, 11.886], [3.058, 10.491, 15.08], [6.94, 8.348, 14.748], [6.891, 5.251, 14.442], [0.708, 9.146, 16.356], [5.679, 2.338, 14.473]]}, "structure_after_r2SCAN": {"cell_angstrom": [10.5, 10.5, 29.0], "elements": "O Si Si O O Si Si O O Si O O Si O O O O O Si O O O O O O O O O Si O O Si O O O Si Si O O O Si O O O Si O O Si O O Si Si Si O Si O O O O Si O O Si Si Si O Si Si O O O O O O Hf O Hf Hf O O O O Hf Hf O Hf O O O O O O Hf Hf O O Hf Hf O O Hf O O Hf Hf O O O O Hf Hf O O Hf O O Hf O O O O O Hf O O Hf O Hf O Hf O O O O Hf O O O Hf O O O O Hf O O O O O Nb Al O O O O Nb O O O O O Nb Al Nb O Nb O O Nb O", "tags": "01110100000101101000111101010101000000001111011110100011100101011101100111221122212122111222121122112212222111121121112212121211122222121122112111111111111111111111111111", "positions_angstrom": [[0.079, 10.281, 7.423], [7.378, 2.258, 11.592], [6.916, 5.837, 10.255], [1.124, 3.546, 9.56], [1.404, 2.57, 7.219], [6.522, 3.238, 8.86], [5.028, 10.358, 6.788], [2.867, 2.865, 5.109], [10.083, 4.404, 7.443], [9.795, 4.608, 5.832], [2.537, 8.238, 8.192], [7.573, 2.7, 10.018], [1.362, 2.436, 5.598], [8.854, 8.408, 11.354], [4.194, 0.338, 10.594], [9.0, 10.304, 5.264], [7.259, 7.234, 9.549], [5.268, 10.115, 8.367], [1.043, 3.939, 8.019], [8.203, 4.44, 5.48], [8.592, 9.224, 8.894], [5.634, 6.115, 11.235], [0.527, 2.232, 11.714], [0.576, 8.832, 9.877], [4.459, 1.349, 6.484], [0.166, 10.159, 12.015], [0.972, 0.906, 5.208], [4.426, 8.198, 10.072], [0.024, 10.211, 5.786], [1.408, 4.711, 11.847], [4.045, 9.175, 6.254], [4.515, 1.934, 10.712], [6.815, 3.069, 7.263], [0.403, 8.743, 5.264], [2.076, 5.134, 7.624], [9.358, 0.05, 8.476], [3.682, 5.298, 7.846], [0.218, 3.483, 5.071], [10.279, 6.094, 5.382], [7.656, 1.917, 5.145], [4.264, 6.671, 10.589], [0.691, 7.446, 12.132], [8.075, 5.337, 11.203], [3.135, 2.708, 11.134], [0.621, 7.326, 6.005], [3.896, 5.591, 9.423], [7.793, 3.258, 12.852], [5.08, 9.663, 9.904], [6.566, 9.581, 10.576], [2.228, 7.192, 5.794], [10.465, 8.683, 11.385], [4.264, 2.882, 5.955], [7.805, 0.562, 6.009], [8.265, 0.832, 7.554], [10.045, 1.001, 11.333], [5.108, 2.541, 9.316], [6.514, 4.84, 9.057], [6.435, 10.212, 6.005], [4.238, 3.925, 7.213], [1.57, 6.27, 11.422], [4.31, 6.599, 7.093], [1.257, 6.416, 9.824], [3.308, 7.849, 6.803], [1.593, 3.283, 11.076], [1.145, 7.721, 8.852], [9.938, 0.894, 9.716], [7.058, 3.302, 5.692], [7.799, 8.622, 10.138], [3.114, 6.657, 11.706], [5.545, 3.432, 5.076], [0.199, 7.421, 7.589], [7.375, 8.057, 17.935], [10.254, 7.025, 20.352], [4.878, 3.634, 20.305], [4.732, 3.49, 22.474], [0.85, 3.493, 23.948], [6.419, 8.636, 19.813], [3.902, 6.897, 18.246], [6.147, 5.245, 21.991], [3.618, 5.24, 22.186], [3.292, -0.011, 23.997], [8.867, 2.409, 15.51], [7.395, 1.739, 23.574], [1.268, 5.418, 19.867], [8.869, 5.24, 22.186], [7.396, 8.739, 23.575], [2.397, 7.583, 16.992], [2.294, 7.244, 19.711], [7.924, 1.893, 18.23], [8.541, 6.988, 23.998], [6.101, 3.493, 23.946], [6.144, 1.743, 21.989], [1.057, 1.675, 19.801], [2.147, 8.738, 23.576], [10.435, 7.924, 15.217], [2.702, 1.87, 18.49], [2.146, 5.239, 23.577], [4.733, 6.99, 22.476], [7.462, -0.197, 19.852], [10.385, 2.082, 18.184], [2.146, 1.739, 23.574], [0.85, -0.007, 23.948], [4.974, 0.099, 20.3], [9.983, 3.49, 22.474], [9.982, 6.992, 22.475], [0.85, 6.994, 23.95], [0.896, 1.744, 21.991], [7.507, 3.436, 20.221], [10.35, 0.036, 20.35], [9.006, 6.92, 18.608], [6.379, 5.229, 19.961], [3.619, 8.739, 22.186], [4.89, 8.817, 18.323], [6.246, 8.905, 16.308], [8.542, -0.011, 23.997], [2.205, 3.555, 20.09], [6.665, 5.527, 16.622], [10.235, 3.363, 20.41], [3.291, 6.987, 23.999], [3.618, 1.742, 22.185], [7.614, 6.966, 20.175], [8.868, 8.741, 22.186], [3.917, 0.184, 18.549], [3.292, 3.489, 24.0], [5.297, 6.978, 16.53], [9.982, -0.009, 22.473], [2.259, -0.249, 19.635], [6.6, 1.575, 19.871], [9.485, 5.876, 13.431], [4.731, -0.009, 22.474], [6.1, -0.006, 23.947], [0.897, 5.244, 21.992], [8.868, 1.741, 22.184], [6.1, 6.993, 23.95], [0.914, 8.796, 19.912], [0.896, 8.743, 21.99], [7.738, 5.153, 18.39], [10.487, 8.336, 18.102], [7.397, 5.239, 23.576], [6.147, 8.743, 21.992], [2.67, 10.095, 16.916], [5.002, 6.917, 20.203], [8.542, 3.489, 23.999], [9.045, 3.53, 18.86], [5.774, 2.031, 11.762], [5.036, 0.237, 16.623], [3.882, 3.459, 16.726], [1.947, 9.345, 14.645], [5.219, 5.166, 18.254], [5.084, 2.161, 16.112], [7.428, 3.182, 14.756], [6.526, 3.576, 16.385], [8.731, 6.156, 16.526], [7.727, -0.143, 16.398], [2.721, 5.188, 18.378], [9.05, 1.075, 16.79], [5.199, 1.95, 18.358], [3.651, 1.528, 14.843], [4.922, 9.116, 14.718], [10.293, 5.219, 18.531], [10.542, -0.023, 16.501], [8.951, 6.938, 14.848], [8.122, 4.982, 12.863], [3.684, 3.534, 18.727], [8.5, 1.11, 11.842], [3.516, 10.207, 15.15], [7.415, 7.962, 14.892], [7.333, 5.056, 14.527], [1.15, 8.844, 16.394], [6.151, 2.006, 14.592]]}, "run_times": ["melt and quench of 2 cells with the learned potential PET-MAD, 64 runs (170 atoms): 2,141 to 6,332 s each on 4 vCPUs (AMD EPYC, Intel Xeon).", "r²SCAN relaxation, 128 runs (170 atoms): 119 to 1,205 s each on 16 vCPUs (AMD EPYC, Intel Xeon).", "HSE06 single point, 4 runs (170 atoms): 407 to 812 s each on 16 vCPUs (AMD EPYC)."]}